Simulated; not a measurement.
{"formula": "Pt5AlSb", "space_group": "P4/mmm", "property": "orbital make-up of the electronic states", "method": {"name": "r²SCAN, with Löwdin's projections of the states", "program": "our DFT code", "known_error": "In our tests on 61 crystals, our DFT code and VASP agreed within 0.05 eV on a centre and 1 point on a share nine times in ten, but another choice of orbitals often changes a share by 10 to 60% of itself, and typically moves a centre by 0.1 eV, or by 0.3 for an early metal's d and 0.7 for a metal's p."}, "notes": ["Our DFT code projects the states on free atoms' orbitals, made orthogonal by Löwdin's method, and our own script averages over energy, so counts and shares are approximate.", "A shell's centre is the mean energy of the middle 80% of its filled states, over all its element's atoms, and its marks are the means around their 10% and 90% points. Its count includes its share of the bonds, so a formally empty shell has one too.", "Energies are from the Fermi level, and states are counted down to −12 eV, or −17 for Al 3p, Sb 5s and Sb 5p. A shell may have gaps between its marks, so its centre is a mean and needn't be a level. Weight in a distant band can pull a mark far out, and the centre too.", "Densities of states are of both spins, and are converged to about 5%, except beside narrow peaks and in dips. Those at the Fermi level are averaged over about 0.1 eV, so beside a steep edge they take in its tail.", "The rest of the states lies in shells that aren't named, such as most elements' outer s, or in no orbital, as between the atoms. Most metals' empty p shells aren't projected on, so their neighbours' counts and shares take in part of that weight.", "These states are calculated without spin–orbit coupling, which would split Pt 5d and Sb 5p."], "values": {"filled_shells": {"Pt 5d": {"electrons_per_atom": 9.0, "centre_eV": -3.61, "lower_mark_eV": -6.1, "upper_mark_eV": -1.4}, "Al 3p": {"electrons_per_atom": 2.1, "centre_eV": -5.15, "lower_mark_eV": -7.9, "upper_mark_eV": -1.7}, "Sb 5s": {"electrons_per_atom": 1.6, "centre_eV": -10.79, "lower_mark_eV": -12.1, "upper_mark_eV": -4.3}, "Sb 5p": {"electrons_per_atom": 3.3, "centre_eV": -4.76, "lower_mark_eV": -7.5, "upper_mark_eV": -1.2}}, "states_at_the_fermi_level_per_eV_per_atom": 0.16, "mean_states_per_eV_per_atom_in_ranges_from_the_fermi_level": {"−1.5 to 0 eV": 0.62, "−0.3 to 0 eV": 0.22, "0 to 0.3 eV": 0.16, "0 to 1.5 eV": 0.37}, "shares_at_the_fermi_level_percent": {"Pt 5d": 78, "Al 3p": 10, "Sb 5p": 5, "Sb 5s": 1, "the rest": 7}, "states_at_the_fermi_level_per_eV_per_atom_of_its_element": {"Pt 5d": 0.17, "Al 3p": 0.11, "Sb 5s": 0.006, "Sb 5p": 0.059}}, "structure": {"cell": {"a": 3.963, "c": 7.435}, "sites": [["Pt", "1a", 0, 0, 0], ["Pt", "4i", 0, 0.5, 0.2539], ["Al", "1c", 0.5, 0.5, 0], ["Sb", "1b", 0, 0, 0.5]], "relaxed_in": "r²SCAN", "starting_structure": "a calculated one, made by putting other elements into a structure from the Materials Project or the Crystallography Open Database and relaxing it with the learned potential PET-OMat"}, "ground_state": {"method": "r²SCAN", "program": "our DFT code", "energy_above_hull_meV_per_atom": 0, "magnetic_order": "none"}, "notes_on_the_results": {"notes": ["Within 1.5 eV of the Fermi level the density of states, per eV and atom and averaged over about 0.1 eV, is highest (1.09) at −1.30 eV. Within 1.5 eV of the Fermi level it is lowest (0.14) at +0.05 eV."]}, "run_times": {"this_property": ["Our DFT code, r²SCAN single point with density of states (7 atoms, 405 k-points, 2,601-point k-mesh for the density of states): 30 s on 4 vCPUs (AMD EPYC)."]}}